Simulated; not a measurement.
{"formula": "Na3Ca2TaO6", "space_group": "C2/m", "property": "effective masses", "method": {"name": "r²SCAN without spin–orbit coupling or phonons, as the bare bands' conductivity masses, averaged over each edge's carriers at 300 K", "program": "The DFT code and BoltzTraP2 26.3.1", "known_error": "We have no test on bands as narrow as its holes', whose masses depend strongly on the functional, and whose real carriers often hop as small polarons, while in our tests the electrons' masses of 12 semiconductors were 8% off HSE06's."}, "notes": ["A carrier's mass is the harmonic mean over directions.", "The distance to the next band is the least at one k-point, among the states within 0.1 eV of the edge.", "Coordinates of k are in the reciprocal axes of the conventional cell.", "The remaining notes are on the crystal's structure and ground state.", "In a wide-gap oxide of Ti, V, Nb, Ta, Mo or W, the gap in r²SCAN is typically 0 to 15% below the measured edge of absorption, by our tests."], "caution": "Some of these results are doubtful; see the notes after them.", "values": {"electron_mass_mₑ": 1.2, "electron_masses_by_direction_mₑ": {"along [101]": 0.9, "along b": 1.2, "along [10−1]": 2.1}, "electron_density_of_states_mass_mₑ": 1.3, "effective_density_of_conduction_states_at_300_K_per_cm3": 3.6e+19, "conduction_bottom_at": "zone-boundary point k = (0, 1, 0)", "distance_to_the_next_conduction_band_eV": 0.46, "hole_mass_mₑ": 4.4, "hole_masses_by_direction_mₑ": {"at 8° from the normal to the bc plane": 3.2, "along b": 3.5, "at 8° from c": 11}, "hole_density_of_states_mass_mₑ": 13, "effective_density_of_valence_states_at_300_K_per_cm3": 1.1e+21, "valence_top_at": "zone-boundary point k = (0.5, 0.5, −0.5)", "distance_to_the_next_valence_band_eV": 0.0}, "structure": {"cell": {"a": 5.724, "b": 9.915, "c": 5.749, "beta": 109.67}, "sites": [["Na", "2a", 0, 0, 0], ["Na", "4g", 0, 0.3374, 0], ["Ca", "4h", 0, 0.1668, 0.5], ["Ta", "2d", 0, 0.5, 0.5], ["O", "4i", 0.2773, 0, 0.7057], ["O", "8j", 0.2161, 0.3541, 0.712]], "relaxed_in": "r²SCAN", "starting_structure": "a calculated one from the Alexandria database"}, "ground_state": {"method": "r²SCAN", "program": "dft", "energy_above_hull_meV_per_atom": 8, "magnetic_order": "none"}, "notes_on_the_results": {"notes": ["HSE06 puts the valence top at zone-boundary point k = (0, 1, 0.5), so the holes' masses may differ from these.", "The remaining notes are on the crystal's structure and ground state.", "The crystal lies 8 meV per atom above another structure of this formula, a measured one (COD 2011430) in space group Fddd."]}, "run_times": {"this_property": ["r²SCAN single point with band energies, 2 runs (12 atoms, 4×4×4 k-mesh): 16 s (bands at 1 k-point) and 44 s (bands at 100 k-points) on 4 vCPUs (Intel Xeon).", "r²SCAN single point with band energies, 4 runs (12 atoms, 4×4×4 k-mesh): from 11 s (bands at 295 k-points) to 15 s (bands at 320 k-points) on 16 vCPUs (Intel Xeon), summing to 51 s.", "BoltzTraP2, band interpolation and Boltzmann transport (12 atoms, 7 bands, 530 irreducible k-points): 14 s on 4 vCPUs (Intel Xeon).", "Together these used 19 vCPU-minutes."]}}